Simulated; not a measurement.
{"series": "the O 1s line of O that is bonded to two Hf at an interface, from that of the amorphous SiO₂ there, by the stack", "what_changes": "the stack, and the atom's own place and strain", "about": "These values are gathered from the members' own records, and the series may have further members that aren't given here. A pair of members is compared in the methods that have both. The methods disagree on it if two put it in opposite orders, each by more than any stated margin, and it's otherwise too close to tell if one is within that margin. Signs are counted likewise. A percentage is null where the mean size is within the margin. Agreement between methods doesn't show that they're right.", "quantities": [{"quantity": "its shift, in eV", "methods_and_checks": ["XPS binding energies by ΔSCF in VASP 6.6.1, with plane waves to 420 eV and PAW potentials, in the screened hybrid HSE06, the meta-GGA r²SCAN and the GGA PBEsol, each self-consistent. A binding energy is the total energy with one core electron taken from one atom, less the ground state's, with the atoms held. The valence electrons relax about the hole. The hole is spherical and has no spin, and the other core electrons are frozen, so there are no multiplets, spin–orbit splittings, satellites or widths. The structures were relaxed beforehand in our DFT code's HSE06. The runs have the one k-point (¼, ¼, ¼). The electron leaves the cell, and the hole's periodic images are removed by this study's own solution of Komsa and Pasquarello's model, with the layers' calculated optical permittivities. That leaves a lone hole at its nearest interface, with the thick layer on each side going on for ever, and with any layer of under 8.5 Å between them as it is. No layer has free carriers. Each binding energy is calculated as a difference from the same line in a gas, and put on an absolute scale by the measured O 1s at 539.9 eV in H₂O (as given in Huang, J. Chem. Theory Comput., 20, 7990, 2024). A shift uses no measured value. The valence edge of Si is its bulk's, at the layer's middle in the clean stack, in each functional's own bands, and a crystal's includes spin–orbit coupling. Its distance from this cell's last filled level is our DFT code's, with r²SCAN's for PBEsol. A measurement from the Fermi level is higher by that level's height over the edge. Against measurements, this study's HSE06 values (r²SCAN's at metals) were off on average by 0.32 eV (28.4%) in 55 shifts of atoms at interfaces or defects (with the right sign in 50 of the 51 of 0.3 eV or more), 0.33 eV (12.1%) in 16 shifts between layers (with the right sign in 16 of the 16 of 0.3 eV or more) and 0.42 eV (42% of a typical shift of 1 eV) in 38 lines counted from another element's or from a metal's Fermi level. Our marks are 25% with nine right signs in ten for each of the first two groups, and 0.5 eV for the third. By those, the first misses. Without GeO₂'s values, whose miss led us to change Ge's PAW file, the first group was 0.29 eV (26.6%) off, and the first misses. 49 more measured values have no calculated one. A measured peak's assignment to a bonding is itself often inferred, and some were measured on another shell, as Ga's and Ge's 3d. Of the shifts in the first two groups, O's 12 were 0.50 eV (32.1%) off. As a test of the frozen core, HSE06's shifts between gas molecules were set against all-electron ΔSCF in PySCF: O 1s was, on average over 15 shifts, 0.02 eV (1%) off. Each value is one atom's, in one small model, and atoms of one bonding differ by a few tenths of an eV in a glass. The core is frozen but for the hole."], "members": [{"member": "O130 in a stack of HfO₂/SiO₂ on Si(110), 1.6 Å into the amorphous HfO₂ from interface 3", "HSE06": -2.17, "r²SCAN": -2.16, "PBEsol": -2.01}, {"member": "O174 in a stack of La-doped HfO₂/SiO₂ on Si(001), 2.3 Å into the amorphous HfO₂ from interface 2", "HSE06": -2.8, "r²SCAN": -2.78, "PBEsol": -2.64}, {"member": "O177 in a stack of HfO₂/nitrided SiO₂ on Si(001), 1.0 Å into the amorphous HfO₂ from interface 3", "HSE06": -1.62, "r²SCAN": -1.61, "PBEsol": -1.51}, {"member": "O183 in a stack of HfO₂/nitrided SiO₂ on Si(001), 1.5 Å into the amorphous HfO₂ from interface 2", "HSE06": -2.02, "r²SCAN": -2.0, "PBEsol": -1.91}], "agreement": {"margin": 0.1, "all methods": {"on_each_member's_sign": {"agree": 4, "disagree": 0}, "on_each_pair's_order": {"agree": 5, "disagree": 0, "too_close_to_tell": 1}}, "r²SCAN against HSE06": {"on_each_member's_sign": {"agree": 4, "disagree": 0}, "on_each_pair's_order": {"agree": 6, "disagree": 0}, "mean_difference": 0.015, "mean_absolute_difference_as_percent_of_the_mean_size": 0.7, "mean_absolute_difference_in_changes_between_members_as_percent_of_their_mean_size": 1.1}, "PBEsol against HSE06": {"on_each_member's_sign": {"agree": 4, "disagree": 0}, "on_each_pair's_order": {"agree": 5, "disagree": 0, "too_close_to_tell": 1}, "mean_difference": 0.135, "mean_absolute_difference_as_percent_of_the_mean_size": 6.3, "mean_absolute_difference_in_changes_between_members_as_percent_of_their_mean_size": 5.4}}}]}